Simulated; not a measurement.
{"material": "amorphous Al₀.₈Ta₀.₂O₁.₀₃N₀.₄₄ on 4H-SiC", "family": "amorphous insulators on GaN and silicon carbide", "design": {"channel": "4H-SiC", "host": "Al", "guest": "Ta", "share": 0.2, "nitrogen": 0.3}, "what": "one cell of amorphous Al₀.₈Ta₀.₂O₁.₀₃N₀.₄₄", "formula": "Al40Ta10N22O52", "method": "Quenched from the melt with the learned potential PET-MAD, which also gave the vibrations, and relaxed with its cell in r²SCAN (our DFT code). The gap with vibrations is from one snapshot, so its difference from the gap at rest is noisy. A gap is at Γ. It passes over one filled level for every 20 anions, and up to as many empty ones that are spread over fewer than ten atoms. The optical permittivity is from r²SCAN in VASP.", "check_against_measurements": {"summary": "Barriers for holes were compared with 18 photoemission values from three groups, mostly of simple oxides on GaN. A change of insulator within one group's values was 0.63 eV off, against 1.03 eV for predicting no change, but among the metal oxides alone it was hardly better than predicting no change. Barriers for electrons failed the same check (1.6 eV off, no better than no change), and oxynitrides, the interface's own dipole and the other properties are unchecked.", "properties": {"barrier for holes": {"bar": "missed, with an error in a change of 0.63 eV, where 0.5 was allowed and predicting no change gives 1.03", "least_change_taken_as_resolved": "0.65 eV"}}, "failed": {"barrier for electrons": "an error in a change of 1.63 eV, against a bar of 0.50 and 1.60 for predicting no change"}}, "known_limit": "Against 12 measured cases on GaN and SiC, ten of this method's conduction edges were within about 0.8 eV, as often high as low. MgO's was about 3 eV too low, and that of an oxide of Al and Ti 1.5 eV too high. So a change in the barrier for electrons between insulators was no better than predicting none.", "caveats": ["By our own rule, a cell is partly crystallised if its cations' strongest Bragg peak is over half a perfect crystal's. Glassy ones have 0.15 to 0.4 of it, and some lie between.", "The hybrid's gaps of these glasses can miss those of real films by about 2 eV either way. Silica's is 9.9 eV against a measured 8.9 (Afanas'ev and Stesmans, 2000), and MgO's barriers on GaN are 2.3 eV for holes and 0.1 for electrons, against a measured 1.2 and 2.8 (Supardan and colleagues, 2019)."], "quench_ps": 14.1, "partly_crystallised": false, "gap_ev": {"r2scan": 3.458, "hse06": 4.069, "dielectric_dependent_pbe0": 5.06, "dielectric_dependent_pbe0_with_vibrations": 5.081}, "cations": {"Al": {"anions_around": 4.175, "median_bond_angstrom": 1.825}, "Ta": {"anions_around": 5.7, "median_bond_angstrom": 1.997}}, "largest_force_left_ev_angstrom": 0.064, "structure_from_learned_potential": {"lattice_angstrom": [[11.492, 0.0, 0.0], [0.0, 11.492, 0.0], [0.0, 0.0, 11.492]], "sites_fractional": [["O", 0.0283, 0.8436, 0.7821], ["O", 0.4516, 0.841, 0.945], ["Ta", 0.24, 0.8737, 0.197], ["N", 0.6904, 0.1709, 0.791], ["Al", 0.071, 0.659, 0.2562], ["O", 0.8378, 0.1886, 0.3762], ["O", 0.3649, 0.4234, 0.8971], ["Al", 0.8561, 0.371, 0.7102], ["Al", 0.875, 0.0429, 0.3782], ["O", 0.0684, 0.8633, 0.5646], ["O", 0.6838, 0.9369, 0.8664], ["O", 0.8908, 0.6278, 0.8771], ["Al", 0.6342, 0.2527, 0.671], ["Al", 0.7334, 0.5743, 0.8779], ["O", 0.7163, 0.6341, 0.273], ["Al", 0.2615, 0.2629, 0.41], ["O", 0.8453, 0.9556, 0.5035], ["Ta", 0.0334, 0.5395, 0.8195], ["O", 0.3637, 0.5094, 0.2755], ["Al", 0.9118, 0.584, 0.0298], ["N", 0.7773, 0.393, 0.3216], ["O", 0.9032, 0.8547, 0.0154], ["O", 0.1595, 0.2039, 0.5083], ["Al", 0.3937, 0.8603, 0.6496], ["O", 0.11, 0.6187, 0.4083], ["O", 0.8364, 0.7873, 0.6604], ["Al", 0.2529, 0.3338, 0.8697], ["O", 0.6569, 0.8587, 0.0962], ["N", 0.4063, 0.8502, 0.2093], ["N", 0.5336, 0.3842, 0.6974], ["O", 0.695, 0.7361, 0.4998], ["Al", 0.7584, 0.8462, 0.9775], ["Al", 0.4118, 0.3071, 0.6219], ["O", 0.5746, 0.2484, 0.2757], ["O", 0.2258, 0.8818, 0.3587], ["O", 0.8749, 0.5937, 0.4718], ["Al", 0.0328, 0.8731, 0.9334], ["Al", 0.2941, 0.3973, 0.1856], ["O", 0.5523, 0.0489, 0.1722], ["N", 0.358, 0.3665, 0.484], ["Al", 0.9818, 0.1205, 0.8066], ["O", 0.3511, 0.1461, 0.3652], ["Al", 0.0807, 0.8835, 0.4114], ["Ta", 0.4189, 0.5175, 0.4438], ["N", 0.7536, 0.3316, 0.5879], ["O", 0.5746, 0.3144, 0.9634], ["Al", 0.7969, 0.6621, 0.5908], ["O", 0.0236, 0.663, 0.0971], ["Al", 0.1644, 0.6093, 0.0486], ["O", 0.6855, 0.7285, 0.9031], ["Al", 0.5784, 0.825, 0.8488], ["O", 0.9722, 0.5299, 0.2572], ["Al", 0.4554, 0.8529, 0.3666], ["Al", 0.0374, 0.384, 0.2891], ["O", 0.1231, 0.1088, 0.7275], ["O", 0.02, 0.0088, 0.3546], ["N", 0.5788, 0.4782, 0.4443], ["N", 0.2279, 0.6963, 0.1774], ["N", 0.4606, 0.6913, 0.3747], ["Al", 0.4999, 0.0403, 0.5772], ["Al", 0.9606, 0.9295, 0.2076], ["O", 0.2707, 0.8264, 0.7372], ["N", 0.8209, 0.9955, 0.2354], ["O", 0.7584, 0.5695, 0.045], ["N", 0.9917, 0.4596, 0.9689], ["Al", 0.839, 0.3211, 0.4517], ["Ta", 0.1305, 0.2756, 0.6496], ["O", 0.1099, 0.638, 0.6599], ["N", 0.6809, 0.5828, 0.6686], ["N", 0.9701, 0.2885, 0.1786], ["Ta", 0.5254, 0.6112, 0.7146], ["Ta", 0.0415, 0.5365, 0.5359], ["O", 0.3933, 0.0141, 0.6879], ["Al", 0.2768, 0.0967, 0.7496], ["Al", 0.6417, 0.5833, 0.1424], ["Al", 0.932, 0.9001, 0.6465], ["N", 0.9106, 0.2161, 0.9255], ["O", 0.5864, 0.4487, 0.1789], ["O", 0.5109, 0.6661, 0.1239], ["O", 0.9664, 0.2552, 0.6964], ["Ta", 0.0199, 0.3043, 0.0199], ["O", 0.4089, 0.5852, 0.6003], ["O", 0.2927, 0.0271, 0.8864], ["Al", 0.6696, 0.9599, 0.2217], ["Al", 0.5075, 0.4053, 0.8621], ["O", 0.0436, 0.0267, 0.9221], ["Al", 0.307, 0.87, 0.8879], ["Al", 0.7275, 0.0251, 0.7482], ["O", 0.5609, 0.5529, 0.8702], ["N", 0.7652, 0.41, 0.8428], ["O", 0.1897, 0.3429, 0.2958], ["Ta", 0.4196, 0.139, 0.2165], ["O", 0.4292, 0.9145, 0.5075], ["N", 0.2955, 0.253, 0.7244], ["N", 0.6166, 0.8856, 0.3582], ["O", 0.152, 0.4232, 0.5749], ["N", 0.3986, 0.2828, 0.1392], ["O", 0.1982, 0.4668, 0.092], ["O", 0.7263, 0.2564, 0.1002], ["N", 0.5083, 0.7777, 0.7188], ["Al", 0.1292, 0.7838, 0.6882], ["Al", 0.8341, 0.5414, 0.3298], ["Al", 0.3848, 0.6619, 0.2302], ["N", 0.297, 0.0407, 0.1372], ["Al", 0.5677, 0.3059, 0.1195], ["N", 0.9384, 0.5029, 0.6761], ["O", 0.129, 0.3953, 0.7979], ["O", 0.0906, 0.9674, 0.135], ["O", 0.5183, 0.1892, 0.5835], ["N", 0.1764, 0.2323, 0.98], ["O", 0.1892, 0.854, 0.9815], ["O", 0.6412, 0.983, 0.6159], ["Al", 0.5072, 0.819, 0.0911], ["Al", 0.7057, 0.8898, 0.5011], ["O", 0.9824, 0.3847, 0.4394], ["O", 0.8818, 0.0222, 0.7315], ["Al", 0.8179, 0.2597, 0.2273], ["Al", 0.6225, 0.7131, 0.3698], ["Al", 0.6195, 0.3867, 0.3198], ["Al", 0.6452, 0.4495, 0.5861], ["Ta", 0.1854, 0.0682, 0.0163], ["Ta", 0.7443, 0.2667, 0.921], ["O", 0.1513, 0.6324, 0.895], ["O", 0.0135, 0.8005, 0.2909]]}, "structure_after_r2scan": {"lattice_angstrom": [[11.34, 0.059, -0.087], [0.059, 11.775, -0.064], [-0.087, -0.064, 11.315]], "sites_fractional": [["O", 0.0297, 0.8444, 0.7868], ["O", 0.4535, 0.8418, 0.9385], ["Ta", 0.2337, 0.8682, 0.1929], ["N", 0.6933, 0.1717, 0.7892], ["Al", 0.0698, 0.6596, 0.2601], ["O", 0.843, 0.187, 0.3707], ["O", 0.3648, 0.4268, 0.899], ["Al", 0.8577, 0.3656, 0.711], ["Al", 0.8863, 0.0419, 0.3754], ["O", 0.0692, 0.8578, 0.5646], ["O", 0.6883, 0.9371, 0.863], ["O", 0.8894, 0.6256, 0.8763], ["Al", 0.6351, 0.2535, 0.6679], ["Al", 0.7315, 0.5746, 0.869], ["O", 0.7127, 0.6304, 0.2746], ["Al", 0.2638, 0.2671, 0.4101], ["O", 0.8431, 0.9536, 0.4994], ["Ta", 0.0314, 0.5358, 0.8235], ["O", 0.3666, 0.5083, 0.2702], ["Al", 0.9065, 0.582, 0.0326], ["N", 0.781, 0.3922, 0.3221], ["O", 0.9051, 0.8566, 0.0234], ["O", 0.1635, 0.2122, 0.5102], ["Al", 0.3907, 0.8657, 0.6459], ["O", 0.1124, 0.6125, 0.4097], ["O", 0.8417, 0.7871, 0.6612], ["Al", 0.2572, 0.3315, 0.8772], ["O", 0.6558, 0.8574, 0.0933], ["N", 0.4016, 0.8453, 0.1985], ["N", 0.536, 0.3839, 0.6968], ["O", 0.6908, 0.7417, 0.4995], ["Al", 0.758, 0.8442, 0.9747], ["Al", 0.4117, 0.3087, 0.6226], ["O", 0.5757, 0.2529, 0.2776], ["O", 0.2333, 0.875, 0.3591], ["O", 0.8739, 0.5931, 0.4772], ["Al", 0.0366, 0.8787, 0.936], ["Al", 0.295, 0.3952, 0.1842], ["O", 0.5545, 0.0529, 0.1751], ["N", 0.3608, 0.3712, 0.4827], ["Al", 0.9825, 0.1206, 0.805], ["O", 0.3565, 0.1509, 0.3709], ["Al", 0.0863, 0.8903, 0.4121], ["Ta", 0.4183, 0.5182, 0.4417], ["N", 0.7535, 0.3306, 0.5855], ["O", 0.5744, 0.3187, 0.9616], ["Al", 0.7924, 0.6686, 0.5902], ["O", 0.0182, 0.6626, 0.0989], ["Al", 0.1612, 0.6038, 0.0515], ["O", 0.6855, 0.7307, 0.896], ["Al", 0.5803, 0.83, 0.8412], ["O", 0.9693, 0.5309, 0.2574], ["Al", 0.4435, 0.8519, 0.362], ["Al", 0.0385, 0.3889, 0.2881], ["O", 0.1256, 0.1138, 0.731], ["O", 0.0357, 0.0226, 0.3832], ["N", 0.5806, 0.4819, 0.4456], ["N", 0.2244, 0.6911, 0.1797], ["N", 0.4545, 0.6919, 0.3739], ["Al", 0.4948, 0.0436, 0.575], ["Al", 0.9472, 0.9071, 0.18], ["O", 0.2707, 0.8272, 0.7364], ["N", 0.8243, 0.9847, 0.2368], ["O", 0.7524, 0.5711, 0.0411], ["N", 0.9844, 0.4608, 0.9723], ["Al", 0.8442, 0.3168, 0.4515], ["Ta", 0.1295, 0.278, 0.6535], ["O", 0.1042, 0.6383, 0.6637], ["N", 0.6849, 0.5837, 0.6733], ["N", 0.9732, 0.2929, 0.1755], ["Ta", 0.5244, 0.6185, 0.714], ["Ta", 0.046, 0.5332, 0.5404], ["O", 0.3931, 0.0149, 0.6907], ["Al", 0.2797, 0.1002, 0.7554], ["Al", 0.6378, 0.5782, 0.1414], ["Al", 0.93, 0.9014, 0.6387], ["N", 0.916, 0.2211, 0.9237], ["O", 0.5867, 0.4462, 0.1775], ["O", 0.5086, 0.6627, 0.12], ["O", 0.9642, 0.2494, 0.6931], ["Ta", 0.0256, 0.3098, 0.0176], ["O", 0.4064, 0.5854, 0.6015], ["O", 0.2916, 0.0261, 0.8909], ["Al", 0.6687, 0.9577, 0.2212], ["Al", 0.508, 0.4107, 0.8601], ["O", 0.0399, 0.0283, 0.9252], ["Al", 0.3064, 0.8737, 0.8879], ["Al", 0.7282, 0.0276, 0.7459], ["O", 0.5584, 0.5557, 0.8696], ["N", 0.7627, 0.4085, 0.8415], ["O", 0.1915, 0.3451, 0.295], ["Ta", 0.4207, 0.1405, 0.219], ["O", 0.4244, 0.9198, 0.5041], ["N", 0.2988, 0.253, 0.7292], ["N", 0.609, 0.8822, 0.3521], ["O", 0.1603, 0.4256, 0.5866], ["N", 0.3973, 0.2792, 0.1378], ["O", 0.1928, 0.4616, 0.0912], ["O", 0.7266, 0.2533, 0.0997], ["N", 0.5087, 0.7794, 0.7099], ["Al", 0.1263, 0.7809, 0.6907], ["Al", 0.8321, 0.5393, 0.334], ["Al", 0.3819, 0.6594, 0.227], ["N", 0.2924, 0.0412, 0.1484], ["Al", 0.5657, 0.3055, 0.1193], ["N", 0.9441, 0.4903, 0.6777], ["O", 0.1248, 0.3867, 0.8115], ["O", 0.086, 0.9635, 0.1371], ["O", 0.5149, 0.1889, 0.5847], ["N", 0.1812, 0.229, 0.9835], ["O", 0.192, 0.8533, 0.9858], ["O", 0.6385, 0.9854, 0.613], ["Al", 0.5073, 0.8111, 0.0858], ["Al", 0.7011, 0.8925, 0.4941], ["O", 0.9869, 0.3849, 0.4407], ["O", 0.8837, 0.0219, 0.7285], ["Al", 0.822, 0.2622, 0.2263], ["Al", 0.6175, 0.7162, 0.3668], ["Al", 0.6211, 0.3877, 0.3217], ["Al", 0.6477, 0.4506, 0.5901], ["Ta", 0.1842, 0.0713, 0.0219], ["Ta", 0.745, 0.2689, 0.9201], ["O", 0.1544, 0.6261, 0.8972], ["O", 0.0186, 0.8052, 0.2882]]}, "run_times": ["r²SCAN and HSE06 on the channel's crystal in our DFT code (8 atoms): 8 s on 16 vCPUs (Intel Xeon).", "melt, quench and vibrations of the glass with PET-MAD, 6 runs (124 atoms): 1,447 to 2,969 s each on 4 vCPUs (AMD EPYC, Intel Xeon).", "r²SCAN relaxation of the glass in our DFT code, 6 runs (124 atoms): 141 to 266 s each on 16 vCPUs (AMD EPYC, Intel Xeon).", "levels of the glass in our DFT code, once with HSE06 and twice with dielectric-dependent PBE0, 6 runs (124 atoms): 169 to 271 s each on 16 vCPUs (AMD EPYC).", "melt and quench of the insulator on the channel with PET-MAD, 10 runs (290 atoms): 763 to 2,553 s each on 16 vCPUs (AMD EPYC, Intel Xeon).", "r²SCAN relaxation of the stack in our DFT code, 10 runs (386 atoms): 167 to 504 s each on 16 vCPUs (AMD EPYC, Intel Xeon)."]}